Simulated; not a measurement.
{"film": "amorphous In–Ga–Zn oxide (In:Ga:Zn = 2:3:1)", "defect": "two H in an oxygen vacancy", "series": "Pairs of H in oxygen vacancies in amorphous In–Ga–Zn oxide (In:Ga:Zn = 2:3:1), from site to site", "method": "Plane-wave PAW DFT in our DFT code, at the one k-point (¼, ¼, ¼) and at the film's own fixed lattice. r²SCAN found the structures, with the middle of a smooth cutoff at 330 eV in the searches and then at 540 eV. HSE06, DD-PBE0 and HISS are single points at those structures, at 510 eV. DD-PBE0 has 1/ε∞ = 0.282 of exact exchange, by the film's calculated ε∞, and HISS is a double range-separated hybrid. An even number of electrons was relaxed without spin, and then tested for a lower magnetic state in r²SCAN, but in the hybrids only at saddles with a narrow gap. \"HSE06, relaxed\" is no single point, but has each structure converged again in HSE06. At each charge DFT relaxed starting structures about the site, and for a full shell that stayed there a learned potential proposed more. The lowest form at the site was taken, which needn't be the lowest in the cell. Where hops were searched, it then settled, step by step, into any lower minimum that it reaches with its electrons kept, either over less than 0.2 eV or, if that minimum is no hop away, by a way no higher than its lowest hop. Values are for the settled form unless they say otherwise. At charge 0 only forms with both H on metals were searched, and others may lie lower. At +2, which was searched less widely, the pair is H₂, or one H on metal with a hydroxyl near it. A formation energy has the Fermi level at the conduction edge, counts O from ½O₂ and H from ½H₂ at rest, and has Kumagai and Oba's correction for a charge's images. A level (q/q′) is the Fermi level at which those charges tie. Levels are counted from the same method's conduction edge in the perfect cell, with its atoms at rest, so a negative one is in the gap and a positive one in the band. That edge is at Γ, from a 2×2×2 mesh. Electrons that spread over more than a quarter of the atoms are the band's, and give no value. Atoms' shares and charges, lengths and harmonic wavenumbers are r²SCAN's. A free energy adds the ideal gas and three modes for each atom that comes or goes, and no other change in the film's vibrations or edges. To see whether the glass itself had relaxed, each full shell's form was undone, with any missing O put back in the best of up to 25 holes. A form one hop away wasn't, and may include such a gain. It's the end of one of the lowest few hops, and others may end lower. In, Ga and Zn count as bonded to O within 2.65, 2.35 and 2.5 Å, and to H within 2.45, 2.2 and 2.25. A bond to O is broken or made if it passes that by 0.15 Å on both sides. Coordinates are in Å from the O, the vacant site, the H or the middle of two H.", "film's_making": "The film is modelled by 8 cubic, periodic and stoichiometric cells of 174 atoms, with no surface and no hydrogen of their own. A learned potential cooled each from a melt, at 10 K/ps from 1,900 to 700 K, at no pressure. r²SCAN relaxed the cells to zero pressure, though a cube keeps a shear stress of about 1 GPa, and aged them: it put a vacancy (neutral, and +2) or a proton at each O, or a hydride beside each metal atom, relaxed, undid that and relaxed again, and kept any form that was over 0.04 eV lower with no O–O or metal–metal bond. A wider search can still find lower ones. A sputtered or ALD film isn't made so, and its structure may differ.", "known_errors": "At 34 sites r²SCAN's search was repeated with twice the effort and another seed. Of their 60 forms, 49 kept their energy within 0.05 eV. Seven came out lower, by up to 0.4 eV (about 30% of r²SCAN's gap), and four higher, by up to 0.75. Forms in five compositions were relaxed again in cells eight times as large, in r²SCAN at the lower cutoff and with no new search. Some bare vacancies then gave their electrons to the band, and fell by 0.4 to 1.5 eV (30% of r²SCAN's gap or more), so the small cell can hold forms that a film wouldn't. They were all three neutral ones whose filled level lay within 0.3 eV of the conduction edge, three of 13 from there to 0.7, and seven of nine at +1 within 0.6, but none of 13 deeper forms. With electrons kept at the defect, 39 levels moved by 0.05 eV (root mean square; 4% of that gap), and 81 formation energies by 0.06, but 20 others, in which more than five atoms move over 0.5 Å, by 0.18 (15%). At the same structures, 16 r²SCAN levels differed in VASP by 0.04 eV, and 40 formation energies by 0.07 (root mean squares; 3 and 5% of the gap). From each method's conduction edge, 29 levels lay on average 0.57 eV higher in r²SCAN than in the RPA with G₀W₀'s edge, and 0.40 higher in HSE06 (19 and 14% of G₀W₀'s gap). DD-PBE0's and HISS's differed from the RPA's by 2 and 5% of it (root mean squares), though their gaps are 17% wider.", "lab_check": "We found no measured thermodynamic level or formation energy of this defect in an amorphous film, so those and their trends with composition are unchecked. HSE06's gap of amorphous InGaZnO₄ is 21% under measured ones, and DD-PBE0's and HISS's are 8 to 9% over.", "cell": {"atoms": "In24 Ga36 Zn12 O102", "side_Å": 12.98, "film's_density_g/cm³": 5.81}, "site": "cell 7, site 124 (InGa2), an O that was chosen at random, apart from its cell's others", "that_O_in_the_perfect_film": {"its_metals_(and_how_many_O_each_has)": "Ga at 1.84 Å (4 O), Ga at 1.87 Å (5 O), In at 2.07 Å (5 O)", "Bader_charge_e": -1.32, "electron's_potential_energy_over_the_mean_at_O_eV": -0.47}, "cell's_gap_eV": {"r²SCAN": 1.61, "HSE06": 2.69, "DD-PBE0": 3.7, "HISS": 3.66, "HSE06, relaxed": 2.75}, "calculated_static_permittivity_in_the_correction": 12.9, "charges": [{"charge": "+2", "starting_structures": "31, of which 1 went to another place or bonding", "hydrogen_is": "one H on metal and a hydroxyl", "hydrogen": [{"nearest_O_Å": 2.731, "its_metals": "Ga at 1.64 Å (3 O), In at 1.93 Å (4 O)", "other_H_Å": 2.928, "Bader_charge_e": -0.43}, {"nearest_O_Å": 0.983, "next_O_Å": 1.86, "between_those_O_Å": 2.81, "nearest_O's_metals": "Ga at 1.88 Å (4 O), In at 2.17 Å (5 O)", "other_H_Å": 2.928, "Bader_charge_e": 0.61}], "from_the_chosen_site_Å": 1.28, "film's_change": {"furthest_move": "Ga by 1.42 Å", "move_over_0.5_Å": "3 Ga, 6 O, 1 Zn and 1 In", "bonds_broken": "1 Ga–O and 1 Zn–O", "bonds_made": "2 In–O, 4 Ga–O and 2 Zn–O"}, "atoms_within_3.5_Å_xyz": "H 0.76 0.36 1.20; H -0.76 -0.36 -1.20; O 1.09 -0.43 -1.40; Ga 0.16 1.89 1.16; O -1.72 -0.56 -1.33; O -0.34 -2.67 0.14; O 0.86 2.55 -0.44; Ga 1.12 -2.35 -0.88; Ga 1.85 1.38 -1.52; O -1.66 1.86 1.22; Ga -2.06 -2.02 -0.20; In 1.46 -0.67 2.67; O -2.58 -1.30 1.33; O 2.49 -1.98 0.55; Zn -3.07 0.53 1.38", "H's_wavenumbers_cm⁻¹": [3388, 1646, 1208, 991, 690, 606], "formation_energy_eV": {"r²SCAN": 2.54, "HSE06": 2.87, "DD-PBE0": 3.76, "HISS": 3.94, "HSE06, relaxed": 3.02}, "of_which_the_images'_correction_in_r²SCAN_eV": 0.36, "to_add_for_a_free_energy_eV": {"note": "Those two gases can't be in equilibrium together. In H₂, water sets a far lower potential for O, which wasn't calculated."}}, {"charge": "+1", "starting_structures": "2, of which 2 gave electrons to the conduction band", "no_form": "r²SCAN found none here, and the hybrids weren't tried."}, {"charge": "0", "starting_structures": "39", "hydrogen_is": "two H on metals", "hydrogen": [{"nearest_O_Å": 2.445, "its_metals": "In at 1.77 Å (3 O), Ga at 1.85 Å (4 O)", "other_H_Å": 2.189, "Bader_charge_e": -0.42}, {"nearest_O_Å": 2.562, "its_metals": "Ga at 1.55 Å (3 O), In at 2.19 Å (3 O)", "other_H_Å": 2.189, "Bader_charge_e": -0.42}], "from_the_chosen_site_Å": 0.27, "film's_change": {"furthest_move": "O by 1.97 Å", "move_over_0.5_Å": "9 O, 1 Zn and 4 Ga", "bonds_broken": "1 In–O, 2 Ga–O and 1 Zn–O", "bonds_made": "2 In–O, 4 Ga–O and 2 Zn–O"}, "atoms_within_3.5_Å_xyz": "H -0.45 -0.98 -0.17; H 0.45 0.98 0.17; In 0.27 -0.79 1.44; Ga -0.60 2.10 -0.07; Ga -0.07 -1.72 -1.83; O -0.16 -0.05 -2.63; O 1.60 -2.06 -1.02; O -0.77 0.48 2.74; O -2.43 1.92 0.02; O 2.45 1.26 1.75; O -0.05 2.79 -1.74; O -0.85 -2.50 1.99; Ga 0.90 1.57 -2.79; O 2.48 0.81 -2.14; O 1.96 -1.38 2.51; O -1.51 -2.78 -1.45; Ga 2.90 -0.92 -1.71", "H's_wavenumbers_cm⁻¹": [1969, 1643, 930, 791, 708, 599], "formation_energy_eV": {"r²SCAN": 4.31, "HSE06": 4.23, "DD-PBE0": 4.26, "HISS": 4.5, "HSE06, relaxed": 4.24}, "to_add_for_a_free_energy_eV": {"note": "Those two gases can't be in equilibrium together. In H₂, water sets a far lower potential for O, which wasn't calculated."}}], "level_(+2/0)_from_the_conduction_edge_eV": {"r²SCAN": 0.88, "HSE06": 0.68, "DD-PBE0": 0.25, "HISS": 0.28, "HSE06, relaxed": 0.61}, "stable_charge_at_the_conduction_edge,_before_any_hop": {"r²SCAN": "+2", "HSE06": "+2", "DD-PBE0": "+2", "HISS": "+2", "HSE06, relaxed": "+2"}, "those_methods_agree_on_it": true, "formation_energy_of_this_site's_vacancy_with_no_H,_before_any_settling_elsewhere,_by_charge_eV": {"+2": {"r²SCAN": 4.47, "HSE06": 4.82, "DD-PBE0": 5.76, "HISS": 6.15, "HSE06, relaxed": 4.94}, "0": {"r²SCAN": 3.38, "HSE06": 3.22, "DD-PBE0": 3.28, "HISS": 3.63, "HSE06, relaxed": 3.25}}, "energy_of_filling_it_from_H₂,_for_each_H,_with_electrons_at_the_conduction_edge_eV": {"from charge 0 to 0": {"r²SCAN": 0.46, "HSE06": 0.5, "DD-PBE0": 0.49, "HISS": 0.44, "HSE06, relaxed": 0.5}, "from charge +2 to 0": {"r²SCAN": -0.08, "HSE06": -0.29, "DD-PBE0": -0.75, "HISS": -0.82, "HSE06, relaxed": -0.35}}, "notes": ["At charge +2, the film doesn't go back once the defect is undone, but in r²SCAN stays 0.20 eV over where it began.", "At charge 0, the film doesn't go back once the defect is undone, but in r²SCAN stays 0.11 eV over where it began.", "HSE06's relaxation of the perfect film moved an atom by 0.5 Å, so its formation energies may include a change of the film's own."], "note_on_the_runs": "A run of rough relaxations has up to four, with the time of all and the steps of the longest.", "run_times": ["rough r²SCAN relaxations of a search, in our DFT code, 10 runs (175 atoms): 245 to 772 s each on 8 vCPUs (AMD EPYC).", "relaxations with a learned potential, and not DFT, 2 runs (175 atoms): 4 to 9 s each on one shared H100.", "rough r²SCAN relaxations of a search, in our DFT code, 31 runs (174 to 175 atoms): 130 to 1,957 s each on 4 vCPUs (AMD EPYC, Intel Xeon).", "r²SCAN relaxation and single point, in our DFT code, 4 runs (174 to 175 atoms): 216 to 994 s each on 8 vCPUs (AMD EPYC, Intel Xeon).", "single points in HSE06, DD-PBE0, HISS, with the search for lower states, in our DFT code, 2 runs (175 atoms): 62 to 74 s each on one H100.", "HSE06 relaxation and single point, in our DFT code, 2 runs (175 atoms): 24 to 32 s each on one H100.", "r²SCAN force constants by finite differences, in our DFT code, 3 runs (174 to 175 atoms): 198 to 1,030 s each on 8 vCPUs (AMD EPYC, Intel Xeon).", "the molecule O₂ in each method, in our DFT code (2 atoms): 42 s on one H200.", "the molecule H₂ in each method, in our DFT code (2 atoms): 59 s on one H200.", "rough r²SCAN relaxations of a search, in our DFT code (174 atoms): 10 s on one H200.", "r²SCAN relaxation and single point, in our DFT code (174 atoms): 14 s on one H200.", "single points in HSE06, DD-PBE0, HISS, with the search for lower states, in our DFT code (174 atoms): 54 s on one H200.", "HSE06 relaxation and single point, in our DFT code (174 atoms): 26 s on one H200.", "single points in r²SCAN, HSE06, DD-PBE0, HISS, with the search for lower states, in our DFT code (174 atoms): 125 s on one H200.", "single points in HSE06, with the search for lower states, in our DFT code (174 atoms): 35 s on one H200."]}